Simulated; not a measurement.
{"formula": "Li7OF5", "space_group": "Cmcm", "property": "band gap", "method": {"name": "HSE06, without phonons or spin–orbit coupling, but for the values that name the coupling", "program": "dft"}, "notes": ["Coordinates of k are in the reciprocal axes of the conventional cell."], "values": {"band_gap_eV": 6.28, "gap_type": "indirect, but nearly direct", "valence_top_at": "zone-boundary point k = (0, 1, 0)", "conduction_bottom_at": "Γ", "least_direct_gap_eV": 6.29, "least_direct_gap_at": "Γ", "band_gap_with_spin_orbit_eV": 6.28}, "structure": {"cell": {"a": 2.81, "b": 9.359, "c": 16.08}, "sites": [["Li", "4c", 0, 0.4279, 0.25], ["Li", "8f", 0, 0.0911, 0.6148], ["Li", "8f", 0, 0.199, 0.1823], ["Li", "8f", 0, 0.3659, 0.5372], ["O", "4c", 0, 0.798, 0.25], ["F", "4a", 0, 0, 0], ["F", "8f", 0, 0.2736, 0.0742], ["F", "8f", 0, 0.459, 0.6504]], "relaxed_in": "r²SCAN", "starting_structure": "a calculated one from the Alexandria database"}, "ground_state": {"method": "r²SCAN", "program": "dft", "energy_above_hull_meV_per_atom": 52, "band_gap_eV": 5.15, "magnetic_order": "none"}, "notes_on_the_results": {"notes": ["Spin–orbit coupling doesn't change the gap in r²SCAN on this structure, and so is taken not to change HSE06's."], "on_the_method": {"known_error": "In our tests on 19 crystals other than halides to which it gave over 6 eV, HSE06 missed the measured gap, mostly an edge of absorption, by 0.65 eV on average, and was usually too narrow."}}, "run_times": {"this_property": ["HSE06 single point with band energies (26 atoms, 40 k-points, bands at 2 k-points): 48 s on 16 vCPUs (Intel Xeon).", "r²SCAN+SOC single point with band energies (26 atoms, 48 k-points, with a search for the band edges over many further k-points): 6 s on 16 vCPUs (AMD EPYC).", "Together these used 14 vCPU-minutes.", "Of these, the runs added for a study of the band edges with spin–orbit coupling (methods run: r²SCAN+SOC) used 96 vCPU-seconds.", "A calculation may also rest on runs that weren't added for it."]}}